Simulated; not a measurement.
{"step": "Hf(N(CH3)2)2Cp(NH)* → Hf(N(CH3)2)2(Cp)* + NH*", "abbreviations": {"Cp": "cyclopentadienyl, C5H5"}, "face": "HfN(100)", "about": "Part of a network of reactions for the thermal atomic layer deposition of HfN on itself. The slab was cut from the crystal at rev-vdW-DF2's lattice (a = 4.529 Å), and is 6.9 Å thick, with its lowest 50% of atoms held and Hf and N outermost. In rev-vdW-DF2 it had the lowest surface energy of 6 endings with the film's own formula, of 6 low-index faces that aren't polar, each in its smallest cell. In rev-vdW-DF2's tests of this slab with Cl, CO and an adatom, a finer k-mesh than the energies' moved an energy of adsorption by up to 0.02 eV (1.1%), a wider cell (where the site was the same) by 0.01 eV (0.6%), and more held layers by 0.07 eV (3.0%), where the percentages are of those energies' mean size. Its low work function can bring the program's warning of density in the vacuum, but 7.5 Å more vacuum moved the energies of NH₃, NH₂ and Br by at most 0.001 eV (0.1% of their binding). Vibrations are taken on a rigid slab, so by the reduced mass the stretch of a bond to one of its N, other than H's, can be a quarter or more too low.", "method": "Plane-wave PAW DFT in our DFT code. rev-vdW-DF2 made the structures and vibrations, from starts that learned potentials proposed, and r²SCAN+rVV10, optB88-vdW and RPBE are single points on those structures. optB88-vdW is close kin to rev-vdW-DF2, so their agreement shows little, and RPBE has no dispersion, so it binds large fragments too weakly. A star marks what is adsorbed. Each fragment is alone in its cell on a clean face, where a film that grows is crowded and rough. Energies are electronic, with no zero-point energy unless they say so. The slab is Hf60N60, with its lowest 60 atoms held, in a cell of 1.54 nm² by 25 Å, with a dipole correction. Its k-mesh is 2×2 shifted for structures and 3×3 shifted for energies, which are extrapolated from a Gaussian smearing of 0.2 eV. Each energy had a search for lower electronic states. rev-vdW-DF2's also tested for a magnet, and the other methods have spin only where it found one. Wavenumbers are with the slab held still, so by the reduced mass the stretch of a bond to one of its atoms is too low, by up to about half where that atom is much the lighter. Reactants and products are each at their lowest found, and apart, from runs that aren't among those timed here. Atoms count as bonded within 1.22 times the sum of their covalent radii plus 0.1 Å, and hollows of different stacking aren't told apart.", "search": "The learned potential PET-MAD began 18 scans and 40 guesses with the bonds half made, and refined the lowest, which it also tried at 24 other places. Another learned potential climbed from 32 copies of the lowest tops. A second search began from a low pose of Hf(N(CH3)2)2Cp(NH)* that DFT had relaxed, and DFT also tried pulling that apart. DFT tried 1 of the lowest paths, and a lower one may exist. Moves between sites and conformers are taken to be faster than the step. One calculator jumped between all these structures, which is the likely cause of any warning on its trajectory's energy.", "known_errors": ["Against 15 barriers of small molecules on Ru, Rh, Ir and NiAl, derived from measurements (three are those of functionals that match molecular beams, one of them RPBE), the mean absolute error was 0.41 eV (46% of the mean size) in rev-vdW-DF2, 0.50 (55%) in r²SCAN+rVV10, 0.35 (39%) in optB88-vdW and 0.16 (18%) in RPBE. On average rev-vdW-DF2 put the 7 from the gas 0.56 eV (77%) too low, the 5 splittings on the surface 0.29 eV (31%) too low and the 3 recombinations 0.28 eV (22%) too high. In rev-vdW-DF2, 29 differences between them of over 0.2 eV (0.87 on average) were 58% off, and 86% had the right sign. So rev-vdW-DF2 missed our pass mark (0.2 eV and 25%, with differences under 50% off and 85% right in sign). RPBE met it. Trends between faces are barely tested. No measured case had a halogen, a precursor or a large ligand, or was on Mo or a silicide.", "In all 26 whole reactions that were checked against tabulated enthalpies (of metal halides, carbonyls and RuO₄), all four methods put the way from the gaseous precursor to the film too far uphill, by a mean 1.6 to 1.9 eV a molecule (47% to 57% of the mean size). Their spread doesn't show this error, and how it's shared among the steps is unknown.", "A random 162 steps were searched again on PET-MAD alone, about three times as hard and from another seed. In rev-vdW-DF2 its top was over 0.1 eV lower (about 14% of a typical barrier) in 24, and that much higher in 11. Only 10 of the lower ones were converged saddles that lead to the products, and those were at most 0.5 eV lower.", "As a test of the program alone, VASP made r²SCAN+rVV10 single points on the same structures for 1099 steps of smaller fragments without spin. Its barriers differed from our DFT code's by a mean 0.004 eV (0.6% of their mean size), and by at most 0.03."], "outcome": "On the lowest proposed path DFT couldn't converge this step's saddle, so the barrier is only an estimate, which may be too high or too low. The top is no stationary point: DFT relaxed it with its reacting coordinates held where PET-MAD's path was highest, and with springs on any other bond within the adsorbate that was about to part. ", "reaction_energy_eV": {"rev-vdW-DF2": 1.46, "r²SCAN+rVV10": 1.53, "optB88-vdW": 1.41, "RPBE": 1.16, "range": "0.37 eV, 27% of their mean size (0.12 eV without RPBE)", "signs": "agree"}, "in_rev-vdW-DF2": {"apart": {"Hf(N(CH3)2)2Cp(NH)*": "Hf to 4 Hf and 1 N; N to 1 Hf (×3)", "Hf(N(CH3)2)2(Cp)*": "Hf to 4 Hf and 1 N; N to 1 Hf (×2)", "NH*": "N to 1 Hf"}, "at_the_top": {"bonds_to_the_slab_Å": {"Hf1–N(s)": [2.29], "Hf1–Hf(s)": [3.18, 3.21, 3.35, 3.44], "N6–Hf(s)": [2.3], "N15–Hf(s)": [2.29], "N30–Hf(s)": [2.03, 2.66]}, "own_bonds_Å": {"Hf1–N6": 2.37, "C2–N6": 1.47, "N6–C7": 1.48, "Hf1–N15": 2.3, "C11–N15": 1.47, "N15–C16": 1.48, "Hf1–C20": 2.54, "Hf1–C22": 2.51, "C20–C22": 1.42, "Hf1–C24": 2.49, "C22–C24": 1.42, "Hf1–C26": 2.53, "C24–C26": 1.42, "Hf1–C28": 2.54, "C20–C28": 1.42, "C26–C28": 1.42}, "bader_charge_e": -1.23, "bader_charges_e": {"Hf1": 1.81, "C2": 0.32, "N6": -1.19, "C7": 0.31, "C11": 0.3, "N15": -1.2, "C16": 0.25, "C20": -0.14, "C22": -0.17, "C24": -0.17, "C26": -0.14, "C28": -0.15, "N30": -1.36}, "work_function_eV": {"clean": 2.87, "with_it": 2.88}, "d_band_centre_of_the_bonded_atoms_when_clean_eV": 1.44, "largest_move_of_a_slab_atom_Å": 0.24, "wavenumbers_cm-1": "160i 47 57 78 88 113 120 135 141 149 183 188 206 217 225 244 253 258 264 277 287 318 346 353 378 430 444 495 505 530 575 592 599 719 756 771 778 827 834 853 872 887 901 998 1001 1013 1014 1053 1060 1064 1067 1072 1084 1112 1115 1121 1178 1199 1250 1356 1358 1362 1366 1380 1389 1407 1418 1421 1425 1427 1431 1438 1446 1458 1477 2721 2738 2841 2869 2872 2885 2910 2917 2946 2999 3009 3071 3128 3129 3143 3155 3170 3325", "structure_Å": "Hf1 0.00 0.00 2.37; C2 -0.03 -3.22 2.78; H3 -0.35 -4.22 2.39; H4 -0.04 -3.32 3.88; H5 1.00 -3.04 2.45; N6 -0.94 -2.17 2.31; C7 -2.24 -2.50 2.94; H8 -3.07 -2.00 2.43; H9 -2.27 -2.21 4.01; H10 -2.42 -3.59 2.88; C11 -3.20 0.64 2.83; H12 -3.45 -0.32 2.39; H13 -3.13 0.52 3.93; H14 -4.05 1.34 2.63; N15 -1.96 1.20 2.25; C16 -1.91 2.59 2.75; H17 -2.80 3.15 2.38; H18 -1.98 2.62 3.85; H19 -0.96 3.06 2.44; C20 0.33 -0.86 4.74; H21 -0.19 -1.75 5.08; C22 1.61 -0.82 4.12; H23 2.25 -1.66 3.91; C24 1.92 0.55 3.87; H25 2.83 0.92 3.41; C26 0.84 1.34 4.34; H27 0.76 2.42 4.29; C28 -0.15 0.47 4.86; H29 -1.10 0.76 5.30; N30 0.93 2.82 1.80; H31 1.68 3.04 2.48; Hf(s) -1.88 1.01 -0.02; Hf(s) 1.31 1.79 0.09; Hf(s) -1.05 -2.13 0.01; Hf(s) 2.08 -1.33 -0.02; N(s) 0.07 -0.13 0.09; Hf(s) 0.52 4.76 0.03"}}, "notes": ["Whatever has over nine atoms other than H is in a wider cell than the rest. Each energy is taken against its own cell's clean slab."], "run_times": ["a search for a fragment's poses with the learned potential PET-MAD (151 atoms): 1,098 s on 16 vCPUs (Intel Xeon).", "a search for a step's saddles with the learned potential PET-MAD, 2 runs (151 atoms): 2,408 to 4,263 s each on 16 vCPUs (AMD EPYC, Intel Xeon).", "rev-vdW-DF2 search for a saddle and its ends in our DFT code, with the learned potential PET-MAD choosing the steps, 3 runs (151 atoms): 2,635 to 7,968 s each on 16 vCPUs (AMD EPYC, Intel Xeon).", "rev-vdW-DF2 relaxation of a slab in our DFT code (120 atoms): 125 s on 16 vCPUs (AMD EPYC).", "a run of our DFT code that needed more memory, 2 runs (120 to 151 atoms): 1,037 to 1,107 s each on 16 vCPUs (Intel Xeon).", "rev-vdW-DF2 single point on a slab in our DFT code, with a search for lower electronic states, 2 runs (120 to 151 atoms): 684 to 928 s each on 32 vCPUs (AMD EPYC).", "r²SCAN+rVV10 single point on a slab in our DFT code, with a search for lower electronic states, 2 runs (120 to 151 atoms): 899 to 984 s each on 16 vCPUs (Intel Xeon).", "optB88-vdW single point on a slab in our DFT code, with a search for lower electronic states, 2 runs (120 to 151 atoms): 219 to 373 s each on 16 vCPUs (AMD EPYC, Intel Xeon).", "RPBE single point on a slab in our DFT code, with a search for lower electronic states, 2 runs (120 to 151 atoms): 162 to 260 s each on 16 vCPUs (AMD EPYC, Intel Xeon).", "rev-vdW-DF2 single point on a slab in our DFT code, with a search for lower electronic states (120 atoms): 70 s on 16 vCPUs (AMD EPYC).", "searches for saddles and their ends with a learned potential, and not DFT (151 atoms): 24 s on one shared H100.", "rev-vdW-DF2 force constants of an adsorbate by finite differences in our DFT code, 6 runs (151 atoms): 1,171 to 2,720 s each on 16 vCPUs (AMD EPYC, Intel Xeon)."]}